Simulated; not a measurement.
{"formula": "C13H13AgN4O4S", "space_group": "P-1", "property": "electric field gradients and quadrupole couplings", "method": {"name": "r²SCAN+rVV10", "program": "dft", "known_error": "In our tests on 74 crystals, 83 quadrupole couplings of various elements lay typically 10% from the measured ones, and within 25% four times in five, though small ones can be far off."}, "notes": ["The gradients are for atoms at rest. Vzz is the tensor's principal value of largest size. A coupling is the size of eQVzz/h, for the isotope's tabulated quadrupole moment Q (Stone, IAEA, INDC(NDS)-0833, 2021). A site's number counts its element's sites in the structure's order.", "Our tests had no ²H, and no ¹⁴N in a molecule. Where water or a CH₃, NH₃ or NH₄ group turns, a measured coupling is an average, and can be far smaller.", "The remaining notes are on the crystal's structure and ground state.", "r²SCAN+rVV10 puts Cu's and Ag's filled d levels too high, so such a compound's gap is typically 0.6 to 1.1 eV too narrow, and can close."], "caution": "Some of these results are doubtful; see the notes after them.", "structure": {"cell": {"a": 7.973, "b": 9.305, "c": 10.386, "alpha": 92.78, "beta": 71.92, "gamma": 77.19}, "sites": [["Ag", "2i", 0.192, 0.4472, 0.0894], ["C", "2i", 0.0605, 0.2712, 0.3524], ["C", "2i", 0.0893, 0.1575, 0.4327], ["C", "2i", 0.1047, 0.8142, 0.1422], ["C", "2i", 0.2307, 0.8425, 0.8451], ["C", "2i", 0.213, 0.5609, 0.4758], ["C", "2i", 0.2359, 0.0362, 0.3771], ["C", "2i", 0.276, 0.8761, 0.7114], ["C", "2i", 0.3121, 0.1435, 0.1712], ["C", "2i", 0.3293, 0.7115, 0.8725], ["C", "2i", 0.3513, 0.0277, 0.2438], ["C", "2i", 0.418, 0.7829, 0.6083], ["C", "2i", 0.4699, 0.6131, 0.7691], ["C", "2i", 0.4823, 0.3491, 0.3635], ["O", "2i", 0.1539, 0.4472, 0.8248], ["O", "2i", 0.2183, 0.6307, 0.3781], ["O", "2i", 0.2738, 0.2496, 0.8997], ["O", "2i", 0.295, 0.2431, 0.686], ["N", "2i", 0.0806, 0.6022, 0.6037], ["N", "2i", 0.1713, 0.2635, 0.2231], ["N", "2i", 0.242, 0.3126, 0.8027], ["N", "2i", 0.3358, 0.4313, 0.4734], ["H", "2i", -0.0091, 0.818, 0.1046], ["H", "2i", -0.0033, 0.1673, 0.5352], ["H", "2i", 0.0975, 0.5396, 0.6792], ["H", "2i", 0.0728, 0.7834, 0.2452], ["H", "2i", 0.1232, 0.9192, 0.9253], ["H", "2i", 0.1401, 0.9207, 0.1409], ["H", "2i", 0.203, 0.9793, 0.6888], ["H", "2i", 0.2592, 0.9468, 0.4374], ["H", "2i", 0.3111, 0.3786, 0.559], ["H", "2i", 0.3962, 0.1432, 0.0667], ["H", "2i", 0.4576, 0.8117, 0.5054], ["H", "2i", 0.4557, 0.4894, 0.209], ["H", "2i", 0.4686, 0.9349, 0.1983], ["S", "2i", 0.2992, 0.6698, 0.0419]], "relaxed_in": "r²SCAN+rVV10", "starting_structure": "a measured one from the Crystallography Open Database"}, "values": {"sites": {"Ag": {"Vzz_1e21_V_per_m2": -15.0, "asymmetry": 0.52}, "C1": {"Vzz_1e21_V_per_m2": -2.33, "asymmetry": 0.56}, "C2": {"Vzz_1e21_V_per_m2": 2.32, "asymmetry": 0.56}, "C3": {"Vzz_1e21_V_per_m2": 3.05, "asymmetry": 0.03}, "C4": {"Vzz_1e21_V_per_m2": 1.86, "asymmetry": 0.27}, "C5": {"Vzz_1e21_V_per_m2": 2.06, "asymmetry": 0.76}, "C6": {"Vzz_1e21_V_per_m2": 3.88, "asymmetry": 0.09}, "C7": {"Vzz_1e21_V_per_m2": 3.06, "asymmetry": 0.13}, "C8": {"Vzz_1e21_V_per_m2": 2.9, "asymmetry": 0.96}, "C9": {"Vzz_1e21_V_per_m2": -2.71, "asymmetry": 0.15}, "C10": {"Vzz_1e21_V_per_m2": 2.71, "asymmetry": 0.11}, "C11": {"Vzz_1e21_V_per_m2": 2.12, "asymmetry": 0.4}, "C12": {"Vzz_1e21_V_per_m2": 1.74, "asymmetry": 0.53}, "C13": {"Vzz_1e21_V_per_m2": -3.04, "asymmetry": 0.22}, "O1": {"Vzz_1e21_V_per_m2": 21.6, "asymmetry": 0.77, "isotope": "17O", "quadrupole_coupling_size_MHz": 13.4, "highest_NQR_line_MHz": 3.68}, "O2": {"Vzz_1e21_V_per_m2": -14.3, "asymmetry": 0.43, "isotope": "17O", "quadrupole_coupling_size_MHz": 8.87, "highest_NQR_line_MHz": 2.57}, "O3": {"Vzz_1e21_V_per_m2": 21.3, "asymmetry": 0.79, "isotope": "17O", "quadrupole_coupling_size_MHz": 13.2, "highest_NQR_line_MHz": 3.61}, "O4": {"Vzz_1e21_V_per_m2": 21.2, "asymmetry": 0.88, "isotope": "17O", "quadrupole_coupling_size_MHz": 13.1, "highest_NQR_line_MHz": 3.55}, "N1": {"Vzz_1e21_V_per_m2": -7.94, "asymmetry": 0.34, "Vzz_axis": "at 87° to the line to its nearest atom, an H", "isotope": "14N", "quadrupole_coupling_size_MHz": 3.92, "highest_NQR_line_MHz": 3.27}, "N2": {"Vzz_1e21_V_per_m2": -5.91, "asymmetry": 0.25, "Vzz_axis": "at 56° to its shortest bond (to C)", "isotope": "14N", "quadrupole_coupling_size_MHz": 2.92, "highest_NQR_line_MHz": 2.37}, "N3": {"Vzz_1e21_V_per_m2": -0.56, "asymmetry": 0.76, "Vzz_axis": "at 89° to its shortest bond (to O)", "isotope": "14N", "quadrupole_coupling_size_MHz": 0.276, "highest_NQR_line_MHz": 0.26}, "N4": {"Vzz_1e21_V_per_m2": -7.77, "asymmetry": 0.38, "Vzz_axis": "at 88° to the line to its nearest atom, an H", "isotope": "14N", "quadrupole_coupling_size_MHz": 3.84, "highest_NQR_line_MHz": 3.24}, "H1": {"Vzz_1e21_V_per_m2": 2.74, "asymmetry": 0.01, "isotope": "2H", "quadrupole_coupling_size_MHz": 0.19, "highest_NQR_line_MHz": 0.143}, "H2": {"Vzz_1e21_V_per_m2": 2.93, "asymmetry": 0.05, "isotope": "2H", "quadrupole_coupling_size_MHz": 0.202, "highest_NQR_line_MHz": 0.154}, "H3": {"Vzz_1e21_V_per_m2": 2.98, "asymmetry": 0.26, "isotope": "2H", "quadrupole_coupling_size_MHz": 0.206, "highest_NQR_line_MHz": 0.168}, "H4": {"Vzz_1e21_V_per_m2": 2.76, "asymmetry": 0.04, "isotope": "2H", "quadrupole_coupling_size_MHz": 0.191, "highest_NQR_line_MHz": 0.145}, "H5": {"Vzz_1e21_V_per_m2": 3.0, "asymmetry": 0.1, "isotope": "2H", "quadrupole_coupling_size_MHz": 0.208, "highest_NQR_line_MHz": 0.161}, "H6": {"Vzz_1e21_V_per_m2": 2.77, "asymmetry": 0.04, "isotope": "2H", "quadrupole_coupling_size_MHz": 0.191, "highest_NQR_line_MHz": 0.145}, "H7": {"Vzz_1e21_V_per_m2": 2.89, "asymmetry": 0.08, "isotope": "2H", "quadrupole_coupling_size_MHz": 0.2, "highest_NQR_line_MHz": 0.154}, "H8": {"Vzz_1e21_V_per_m2": 2.88, "asymmetry": 0.04, "isotope": "2H", "quadrupole_coupling_size_MHz": 0.199, "highest_NQR_line_MHz": 0.151}, "H9": {"Vzz_1e21_V_per_m2": 2.96, "asymmetry": 0.26, "isotope": "2H", "quadrupole_coupling_size_MHz": 0.204, "highest_NQR_line_MHz": 0.167}, "H10": {"Vzz_1e21_V_per_m2": 2.8, "asymmetry": 0.09, "isotope": "2H", "quadrupole_coupling_size_MHz": 0.194, "highest_NQR_line_MHz": 0.149}, "H11": {"Vzz_1e21_V_per_m2": 2.84, "asymmetry": 0.1, "isotope": "2H", "quadrupole_coupling_size_MHz": 0.196, "highest_NQR_line_MHz": 0.152}, "H12": {"Vzz_1e21_V_per_m2": 2.87, "asymmetry": 0.07, "isotope": "2H", "quadrupole_coupling_size_MHz": 0.198, "highest_NQR_line_MHz": 0.152}, "H13": {"Vzz_1e21_V_per_m2": 2.77, "asymmetry": 0.08, "isotope": "2H", "quadrupole_coupling_size_MHz": 0.191, "highest_NQR_line_MHz": 0.147}, "S": {"Vzz_1e21_V_per_m2": -19.8, "asymmetry": 0.77, "isotope": "33S", "quadrupole_coupling_size_MHz": 33.2, "highest_NQR_line_MHz": 18.2}}}, "ground_state": {"method": "r²SCAN+rVV10", "program": "dft", "energy_above_hull_meV_per_atom": 314, "magnetic_order": "none"}, "notes_on_the_results": {"notes": ["By Löwdin's projections, N1's p orbital along the axis of Vzz holds 1.61 electrons, and the two across it 1.24 each on average; N2's p orbital along the axis of Vzz holds 1.56 electrons, and the two across it 1.21 each on average; N4's p orbital along the axis of Vzz holds 1.61 electrons, and the two across it 1.24 each on average. These counts move charge from anions to cations, so they compare only between sites with like neighbours, and to about 0.03 electron. In our tests such counts followed large changes of a gradient, but not always those of about 10%.", "Where the asymmetry is near 1, Vzz's sign and axis say little."]}, "run_times": {"this_property": ["r²SCAN+rVV10 single point with electric field gradients (72 atoms, 72 k-points): 40 s on 16 vCPUs (AMD EPYC).", "r²SCAN+rVV10 single point (72 atoms, 72 k-points): 65 s on 16 vCPUs (AMD EPYC).", "Together these used 28 vCPU-minutes."]}}